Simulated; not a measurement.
{"formula": "C4H7O3N", "space_group": "Pc", "property": "orbital make-up of the electronic states", "method": {"name": "r²SCAN+rVV10, with Löwdin's projections of the states", "program": "our DFT code", "known_error": "In our tests on 61 crystals, our DFT code and VASP agreed within 0.05 eV on a centre and 1 point on a share nine times in ten, but another choice of orbitals often changes a share by 10 to 60% of itself, and typically moves a centre by 0.1 eV, or by 0.3 for an early metal's d and 0.7 for a metal's p."}, "notes": ["Our DFT code projects the states on free atoms' orbitals, made orthogonal by Löwdin's method, and our own script averages over energy, so counts and shares are approximate.", "A shell's centre is the mean energy of the middle 80% of its filled states, over all its element's atoms, and its marks are the means around their 10% and 90% points. Its count includes its share of the bonds, so a formally empty shell has one too.", "What a shell has below the lowest energy that is counted, as in the 2s bands of N, O and F, is left out, so its count can be short.", "Energies are from the valence-band top, and states are counted down to −12 eV. A shell may have gaps between its marks, so its centre is a mean and needn't be a level. Weight in a distant band can pull a mark far out, and the centre too.", "The shares of the highest filled and the lowest empty state are means over any states that are degenerate with them. Those within 0.3 eV can differ, since a flatter band nearby can outweigh that state.", "The rest of the states lies in shells that aren't named, such as most elements' outer s, or in no orbital, as between the atoms.", "The remaining notes are on the crystal's structure and ground state.", "In a crystal of molecules, the gap in r²SCAN+rVV10 was typically 35 to 45% narrower than by G₀W₀ in our tests."], "values": {"filled_shells": {"C 2p": {"electrons_per_atom": 2.5, "centre_eV": -4.65, "lower_mark_eV": -8.7, "upper_mark_eV": -2.1}, "H 1s": {"electrons_per_atom": 0.6, "centre_eV": -5.37, "lower_mark_eV": -9.8, "upper_mark_eV": -2.2}, "O 2p": {"electrons_per_atom": 4.7, "centre_eV": -3.01, "lower_mark_eV": -7.4, "upper_mark_eV": -0.2}, "N 2p": {"electrons_per_atom": 4.2, "centre_eV": -4.56, "lower_mark_eV": -8.7, "upper_mark_eV": -0.4}}, "shares_within_0.3_eV_of_the_valence_band_top_percent": {"O 2p": 77, "C 2p": 11, "N 2p": 9, "H 1s": 1, "the rest": 2}, "shares_within_0.3_eV_of_the_conduction_band_bottom_percent": {"C 2p": 49, "O 2p": 24, "H 1s": 12, "N 2p": 8, "the rest": 8}, "shares_of_the_highest_filled_state_percent": {"O 2p": 81, "C 2p": 11, "N 2p": 6, "H 1s": 1, "the rest": 2}, "shares_of_the_lowest_empty_state_percent": {"C 2p": 49, "O 2p": 24, "H 1s": 12, "N 2p": 8, "the rest": 8}}, "structure": {"cell": {"a": 5.614, "b": 5.093, "c": 9.386, "beta": 91.35}, "sites": [["C", "2a", 0, 0.0358, 0], ["C", "2a", 0.1787, 0.1785, 0.4769], ["C", "2a", 0.3482, 0.2265, 0.6021], ["C", "2a", 0.5084, 0.4552, 0.5728], ["H", "2a", 0.0796, 0.3585, 0.4518], ["H", "2a", 0.2524, 0.2734, 0.6993], ["H", "2a", 0.2772, 0.1329, 0.3809], ["H", "2a", 0.457, 0.0536, 0.6264], ["H", "2a", 0.7349, 0.236, 0.8978], ["H", "2a", 0.7976, 0.3715, 0.1373], ["H", "2a", 0.9115, 0.0387, 0.7881], ["O", "2a", 0.4654, 0.3831, 0.9793], ["O", "2a", 0.6987, 0.4653, 0.6581], ["O", "2a", 0.9674, 0.132, 0.1212], ["N", "2a", 0.876, 0.1131, 0.886]], "relaxed_in": "r²SCAN+rVV10", "starting_structure": "a measured one from the Crystallography Open Database"}, "ground_state": {"method": "r²SCAN+rVV10", "program": "our DFT code", "energy_above_hull_meV_per_atom": 105, "magnetic_order": "none"}, "run_times": {"this_property": ["Our DFT code, r²SCAN+rVV10 single point with density of states (30 atoms, 75 k-points, 660-point k-mesh for the density of states): 60 s on 16 vCPUs (AMD EPYC)."]}}